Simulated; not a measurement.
{"what": "Modifying a surface, as before an etch: NH₂ replaced by F, on a rearranged form of amorphous Si₃N₄ with NH₂ and NH", "coverage": "1 exchange in the cell, which is 0.9 per nm²", "series": "The coverage changes, through 1, 2 and 3 in the cell.", "method": "Plane-wave PAW DFT in our DFT code, with a smooth cutoff centred on 570 eV, a Γ-centred 2×2 mesh, a dipole correction, and Gaussian smearing of 0.02 eV, extrapolated to zero. Slabs and gases were relaxed in r²SCAN+rVV10. RPBE, rev-vdW-DF2 and HSE06 are single points on the r²SCAN+rVV10 structures and lattice, and of those only rev-vdW-DF2 has dispersion. The cell keeps the untreated lattice, so a modified layer can be strained. Energies have no zero-point, thermal or spin–orbit terms, and none is a barrier. Each slab's energy had a search for lower electronic states, spin-polarised ones included (a lighter one in HSE06). Each gas is the lowest of a few shapes, in each functional's own lowest spin, which needn't be the measured ground state.", "starting_surface": "H₂₈N₄₆Si₃₁, over 116.4 Å². The slab was cut from a glass that learned NEP potentials quenched from the melt, and that r²SCAN+rVV10 relaxed to zero stress. Its lower part is held, and the cut bonds there are capped with H. The learned PET-MAD-S 1.6 annealed both the glass and the slab's top, and r²SCAN+rVV10 then chose among several forms. This is one patch of 1.2 nm² of one glass, whose sites differ from each other and from other patches'. Its top has tetrahedra that share an edge, which may be unusually reactive. All that, and any count in its name, describes the surface as it was first made. A further search with nothing added, on learned potentials and then in DFT, found a rearranged form, which is the start here. Its energy against the first, in eV a cell, is -2.94 in r²SCAN+rVV10, -3.68 in RPBE and -2.88 in rev-vdW-DF2. Back bonds broken: 8 Si–N. New ones: 6 Si–N. It has 4 more NH and 2 fewer NH₂. Pairs of tetrahedra that share an edge, which may be unusually reactive: 7, against 5 at first. Atoms other than H, N, O, S and halogens that lie over 1.2 Å from the first places that they best match: 5 Si (up to 2.5 Å; 2 lifted, by up to 2.4). Its top, from which heights count, lies 0.6 Å above the first form's. A real surface needn't have this form.", "search": "Basin hopping with short anneals, on the learned potentials PET-MAD-XS and PET-MAD-S (1.6), which have no spin, tried 3,980 structures, with the added atoms on the surface, in its bonds and beneath it. The lowest from a search that began on the surface as it was first made was a start and a candidate too. The lowest structures at a neighbouring coverage (after a further search) and with other added elements were also tried here, first on a learned potential. The surface's own atoms could move, but none was added or lost beyond the exchange, which fixes only the net composition. A structure didn't count if a molecule had come off (but for a hydride that hydrogen bonds hold), if two like added atoms had bonded, if one lay among the held atoms, or if it stood over 6 Å above the starting top. DFT calculated 13 of them and relaxed 9, with PET-MAD-S choosing the optimiser's steps. The lowest in this cell needn't be the real surface's form, nor one that it can reach.", "known_errors": "This surface's values haven't been checked against measurements. On elemental metals, r²SCAN+rVV10 overbound 14 measured adatoms by a mean 12% of their bonds (0.41 eV), and RPBE erred by 5%. Against nine measured enthalpies of reactions among main-group gases, the bare electronic energies were off by a mean 2% (0.16 eV) in r²SCAN+rVV10, 8% in RPBE, 5% in rev-vdW-DF2 and 2% in HSE06. Against four of tungsten's fluorides, which also lack spin–orbit coupling, r²SCAN+rVV10 overbound by a mean 7% (0.9 eV). Removal energies haven't been checked against measurements, and aren't etch rates. They can jump by several eV between coverages, with how well the hole heals. Of about 1,600 whose remaining atoms another calculation also reached, a fifth were over 10% lower with the rest in its lowest known form. RPBE's removal energies can be far below the others'. In one test each on Si, TiN and HfO₂, relaxing the slabs in RPBE at its own volume raised them by 1, 5 and 19% (up to 0.65 eV), which closed under a fifth of that difference. A second search, twice as hard and from another seed, ended over 0.05 eV a cell above or below the first in 3 of 78 plain overlayers, and in 33 of 76 rebuilt layers. Those 33 differed by a median 3% of the mean reaction energy (0.04 eV), and four by over 10%. On the same structures and one k-point, VASP differed from our DFT code by a mean 0.7% in both 173 reaction energies (0.01 eV) and 100 removal energies (0.03 eV).", "lowest_structure_in_r²SCAN+rVV10": "The added atoms lie on the surface, and break none of its back bonds.", "reaction_energies_eV (negative is downhill)": [{"reaction": "NH₂(surface) + HF(g) → F(surface) + NH₃(g)", "mean_from_the_starting_surface": {"r²SCAN+rVV10": -1.02, "RPBE": -1.16, "rev-vdW-DF2": -0.95, "HSE06": -1.07}, "methods_on_its_sign": "they agree"}, {"reaction": "NH₂(surface) + 1/2 F₂(g) → F(surface) + 1/2 N₂(g) + H₂(g)", "mean_from_the_starting_surface": {"r²SCAN+rVV10": -2.83, "RPBE": -3.05, "rev-vdW-DF2": -2.82, "HSE06": -2.87}, "methods_on_its_sign": "they agree"}], "the_modified_layer": {"about": "All in r²SCAN+rVV10, as means over each group. For the surface's own atoms, two numbers are the values before and after the modification. Bonds are judged by distance. A back bond joins two of the starting surface's atoms, other than H and terminal groups, and counts as broken once it's 25% longer or another atom has gone into it. ICOHP (more negative for a stronger covalent bond, and not a bond energy) and the bond order ICOBI come from our DFT code's own, still provisional projection, and compare only between bonds of the same elements. Bader's charges are left out where their basins are in doubt. Löwdin's depend on the projection, and show only trends.", "added_atoms": [{"atoms": "1 F, bonded to 1 Si", "height_over_those_Å": 0.77, "Bader_charge_e": -0.89, "Löwdin_charge_e": -0.5, "F–Si": {"length_Å": 1.605, "ICOHP_eV": -8.42, "ICOBI": 0.63}}], "lowest_and_highest_added_atom_over_the_starting_top_Å": [-1.11, -1.11], "mean_distance_to_the_nearest_like_added_atom_Å": {"F": 10.73}, "the_surface's_atoms": [{"atoms": "1 Si, bonded to 1 F of the added atoms", "rise_Å": 0.02, "Bader_charge_e": [3.19, 3.24], "change_of_Löwdin_charge_e": 0.14, "back_bonds_an_atom": {"before": 3.0, "kept": 3.0}, "kept_back_bonds": {"to": "N", "length_Å": [1.744, 1.727], "ICOHP_eV": [-7.82, -8.13], "ICOBI": [0.793, 0.821]}}], "broken_back_bonds_in_the_cell": 0}, "levels_eV": {"about": "The edges are the highest filled and lowest empty levels on the mesh, from the vacuum over the top face. The whole slab's are often states of its untreated back, so the upper half's take only levels with a third or more of their weight above about the starting slab's middle, and can jump by 1 eV or more as a level crosses that share. They are a thin slab's, which may be surface states, and aren't the bulk's ionisation energy or electron affinity.", "edges": {"r²SCAN+rVV10": {"before": {"whole_slab": [-4.54, -0.8], "upper_half": [-4.82, -0.8]}, "after": {"whole_slab": [-4.68, -0.89], "upper_half": [-4.7, -0.89]}}, "HSE06": {"before": {"whole_slab": [-5.15, -0.81], "upper_half": [-5.43, -0.81]}, "after": {"whole_slab": [-5.29, -0.88], "upper_half": [-5.31, -0.88]}}}, "rise_of_the_vacuum_level_over_the_held_atoms'_potential": {"r²SCAN+rVV10": 0.16, "RPBE": 0.15, "rev-vdW-DF2": 0.15, "HSE06": 0.16}}, "other_structures": {"others_that_r²SCAN+rVV10_relaxed_to_within_0.01_to_0.2_eV_a_cell": 3, "some_with_other_sites_or_bonds (which needn't be the next lowest)": [{"r²SCAN+rVV10_energy_above_this_one_eV_a_cell": 0.27, "added_atoms": "1 F bonded to 1 Si. Broken bonds of the surface's own: 1. New ones: 1."}]}, "structure": {"about": "Relaxed in r²SCAN+rVV10, in Cartesian Å, and without its 69 deepest atoms.", "cell": [[10.728, 0.0, 0.0], [0.593, 10.854, 0.0], [0.0, 0.0, 29.0]], "added": ["F 1.20 1.91 11.01"], "others": ["H 8.67 10.85 12.13", "H 9.78 9.82 11.42", "N 8.84 10.18 11.40", "H 6.03 9.94 11.29", "H 4.59 2.45 11.09", "H 1.88 4.98 11.00", "N 3.84 1.84 10.77", "H 9.16 2.84 10.57", "H 2.88 10.51 10.54", "N 6.28 10.42 10.43", "N 2.15 4.35 10.26", "Si 2.40 2.65 10.24", "H 7.71 3.57 10.22", "H 5.70 8.27 9.98", "Si 7.98 10.20 9.93", "N 8.56 3.18 9.82", "Si 4.33 0.48 9.78", "N 3.40 10.50 9.67", "H 8.73 5.60 9.44", "N 5.97 7.86 9.10", "N 8.71 8.88 8.97", "H 10.10 4.19 8.95", "N 7.45 0.65 8.88", "N 8.57 6.12 8.59", "Si 7.63 7.57 8.57", "Si 1.68 4.38 8.57", "Si 8.35 2.04 8.54", "N 2.20 2.66 8.52", "Si 2.52 9.81 8.35", "N 10.75 4.64 8.29", "N 0.81 10.08 8.29", "N 4.71 1.05 8.19", "N 3.07 8.13 8.17"]}, "run_times": ["r²SCAN+rVV10 relaxation of the starting surface in our DFT code, with other functionals' single points, 2 runs (105 atoms): 274 to 1,083 s each on 16 vCPUs (AMD EPYC).", "r²SCAN+rVV10 relaxations of a gas in our DFT code, with other functionals' single points, 5 runs (2 to 4 atoms): 29 to 1,851 s each on 8 vCPUs (AMD EPYC).", "relaxations with the treatment undone, on the learned potential PET-MAD-S (1.6): 593 s on 16 vCPUs (AMD EPYC 9755).", "HSE06 single points in our DFT code, from r²SCAN+rVV10's states, 2 runs (103 to 105 atoms): 25 to 26 s each on one H100.", "basin hopping on the learned potentials PET-MAD-XS and PET-MAD-S (1.6), 3 runs (103 atoms): 1,141 to 2,236 s each on 16 vCPUs (AMD EPYC, Intel Xeon).", "r²SCAN+rVV10 relaxations of a coverage's candidates in our DFT code, with other functionals' single points, 2 runs (103 atoms): 413 to 1,625 s each on 16 vCPUs (AMD EPYC 9755, Intel Xeon 6975P-C).", "relaxations with a learned potential, and not DFT, 3 runs (103 atoms): 1 to 3 s each on one shared H100.", "a look for atoms to remove, on the learned potential PET-MAD-S (1.6): 1 s on 16 vCPUs (AMD EPYC 9755)."]}